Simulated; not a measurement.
{"formula": "Rb3AmP2S8", "space_group": "P2_1", "property": "electric field gradients and quadrupole couplings", "method": {"name": "r²SCAN+rVV10", "program": "dft", "known_error": "In our tests on 74 crystals, none a known magnet or with a U, 83 quadrupole couplings lay typically 10% from the measured ones, but small ones can be far off, and in four salts with nearly degenerate d orbitals Fe's Mössbauer splittings were mostly 1.6 to 3 times too large."}, "notes": ["The gradients are for atoms at rest. Vzz is the tensor's principal value of largest size. A coupling is the size of eQVzz/h, for the isotope's tabulated quadrupole moment Q (Stone, IAEA, INDC(NDS)-0833, 2021). A site's number counts its element's sites in the structure's order.", "Spin–orbit coupling is left out, which can move the gradients at and beside Am. In our tests it moved some heavy elements' by next to nothing, and Bi's in Bi₂Se₃ by over half.", "The gradients are those of the magnetic state, whose order, uneven filling of the orbitals or slight distortion can give a site a gradient or an asymmetry that the structure's symmetry forbids. Where it makes a site's atoms differ, the largest is given. An NQR line leaves out the hyperfine field of that order, which would split it.", "The remaining notes are on the crystal's structure and ground state.", "Nearly all the compounds of Am from which the hull is built are copies of like elements' compounds, so a missing competing phase is likelier than usual.", "A partly filled 5f shell has several states in r²SCAN, and a calculation can end in one that is up to 0.1 eV per atom above the lowest, with another gap and another ranking of the magnetic orders. In our tests against measurement, r²SCAN bound trivalent americium too weakly, by about 0.8 eV for each Am atom, and tetravalent by 0.4. So it can make americium divalent where it really isn't.", "The ground state's moments on americium are the spins alone, without the orbital moments that spin–orbit coupling brings. In trivalent americium, the usual kind, the orbital moment cancels the spin, so americium may really have no moment.", "r²SCAN puts the filled 5f levels of americium too high and the empty ones too low, so the real gap may be much wider than r²SCAN's.", "r²SCAN+rVV10 can choose the wrong magnetic order, or give one to a crystal that really has none."], "caution": "Some of these results are doubtful; see the notes after them.", "structure": {"cell": {"a": 9.702, "b": 6.729, "c": 11.322, "beta": 89.63}, "sites": [["Rb", "2a", 0.0986, 0, 0.3464], ["Rb", "2a", 0.138, 0.5056, 0.0872], ["Rb", "2a", 0.341, 0.4934, 0.5686], ["Am", "2a", 0.3915, 0.9835, 0.8453], ["P", "2a", 0.1277, 0.0014, 0.6876], ["P", "2a", 0.404, 0.0222, 0.1624], ["S", "2a", 0.0571, 0.5055, 0.3914], ["S", "2a", 0.1462, 0.7564, 0.7957], ["S", "2a", 0.1578, 0.2468, 0.7921], ["S", "2a", 0.2302, 1.0089, 0.0631], ["S", "2a", 0.2997, 0.9898, 0.5819], ["S", "2a", 0.4, 0.2578, 0.2761], ["S", "2a", 0.4344, 0.575, 0.9509], ["S", "2a", 0.4214, 0.7654, 0.2577]], "relaxed_in": "r²SCAN+rVV10", "starting_structure": "a guess, made by putting other elements into another crystal's structure, with its cell estimated from like compounds, by learned potentials and a fit to DFT's volumes"}, "values": {"sites": {"Rb1": {"Vzz_1e21_V_per_m2": 1.58, "asymmetry": 0.4, "Vzz_axis": "at 81° to its shortest bond (to S)", "isotope": "87Rb", "quadrupole_coupling_size_MHz": 5.1, "highest_NQR_line_MHz": 2.62}, "Rb2": {"Vzz_1e21_V_per_m2": 2.33, "asymmetry": 0.12, "Vzz_axis": "at 80° to its shortest bond (to S)", "isotope": "87Rb", "quadrupole_coupling_size_MHz": 7.52, "highest_NQR_line_MHz": 3.77}, "Rb3": {"Vzz_1e21_V_per_m2": -4.06, "asymmetry": 0.49, "Vzz_axis": "towards a neighbouring S", "isotope": "87Rb", "quadrupole_coupling_size_MHz": 13.1, "highest_NQR_line_MHz": 6.81}, "Am": {"Vzz_1e21_V_per_m2": null}, "P1": {"Vzz_1e21_V_per_m2": -1.27, "asymmetry": 0.15}, "P2": {"Vzz_1e21_V_per_m2": 0.8, "asymmetry": 0.79}, "S1": {"Vzz_1e21_V_per_m2": 18.7, "asymmetry": 0.08, "isotope": "33S", "quadrupole_coupling_size_MHz": 31.4, "highest_NQR_line_MHz": 15.7}, "S2": {"Vzz_1e21_V_per_m2": 16.8, "asymmetry": 0.32, "isotope": "33S", "quadrupole_coupling_size_MHz": 28.2, "highest_NQR_line_MHz": 14.3}, "S3": {"Vzz_1e21_V_per_m2": 17.1, "asymmetry": 0.24, "isotope": "33S", "quadrupole_coupling_size_MHz": 28.8, "highest_NQR_line_MHz": 14.5}, "S4": {"Vzz_1e21_V_per_m2": 18.0, "asymmetry": 0.2, "isotope": "33S", "quadrupole_coupling_size_MHz": 30.3, "highest_NQR_line_MHz": 15.2}, "S5": {"Vzz_1e21_V_per_m2": 17.7, "asymmetry": 0.43, "isotope": "33S", "quadrupole_coupling_size_MHz": 29.7, "highest_NQR_line_MHz": 15.3}, "S6": {"Vzz_1e21_V_per_m2": 17.5, "asymmetry": 0.16, "isotope": "33S", "quadrupole_coupling_size_MHz": 29.3, "highest_NQR_line_MHz": 14.7}, "S7": {"Vzz_1e21_V_per_m2": 16.7, "asymmetry": 0.24, "isotope": "33S", "quadrupole_coupling_size_MHz": 28.0, "highest_NQR_line_MHz": 14.1}, "S8": {"Vzz_1e21_V_per_m2": 18.0, "asymmetry": 0.15, "isotope": "33S", "quadrupole_coupling_size_MHz": 30.2, "highest_NQR_line_MHz": 15.2}}}, "ground_state": {"method": "r²SCAN+rVV10", "program": "dft", "energy_above_hull_meV_per_atom": 0, "magnetic_order": "ferromagnetic", "kind_of_order_is_decided_in_this_method": false}, "notes_on_the_results": {"notes": ["In 10²¹ V/m², Vzz comes out as +14.0 (asymmetry 0.96) at Am. That isn't given as a value, since the f shell may be partly filled, and this calculation can't be relied on for which of its orbitals are filled.", "Where the asymmetry is near 1, Vzz's sign and axis say little.", "The remaining notes are on the crystal's structure and ground state.", "The magnetic order is undecided, since the lowest states are too close to rank with confidence."]}, "run_times": {"this_property": ["r²SCAN+rVV10 single point with electric field gradients (28 atoms, 60 k-points, spin-polarised): 4.4 min on 16 vCPUs (Intel Xeon)."]}}